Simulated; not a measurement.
{"formula": "Th7Ni3", "space_group": "P6_3mc", "property": "relaxed structure and formation energy", "method": {"name": "r²SCAN", "program": "our DFT code", "known_error": "On alloys and other crystals with few anions or none in our tests, it missed measured formation enthalpies by 0.05 eV per atom and volumes by 1.5% on average. Its competing phases and elements may have used any of our builds. Put on one zero, their energies agreed within 0.13 meV per atom in nine of ten, but about one magnetic run in fifty ended in another state."}, "notes": ["A learned potential took the relaxation's first steps, and DFT finished it. No distortion of lower symmetry was looked for, except any that an order of spins or orbitals brings, so the crystal may be unstable against one.", "The values with spin–orbit coupling rest on a further run, with no atom moved. All the others leave it out. In our tests on ThN and ThTe, the coupling raised the formation energy by 0.01 eV per atom in our DFT code, but by 0.06 and 0.03 in VASP.", "The hull is built from a list of measured and predicted phases of these elements, in the same method. Most of those were relaxed by a learned potential and then loosely by DFT, which in a few left the potential's cell as it was.", "In our tests the cohesive energies of 22 transition metals missed by 0.4 eV per atom on average, and a compound carries its elements' errors in proportion.", "In our tests the cohesive energies of Th to Cm missed by up to 1 eV per atom.", "The states at the Fermi level are averaged over about 0.1 eV.", "A label such as Th1 counts that element's sites, in the structure's order.", "The formation energy is relative to fcc Th and ferromagnetic fcc Ni.", "Our list of phases has no other structure of this formula, so none was compared.", "Thorium has no stable isotope, so this crystal is radioactive."], "values": {"formation_energy_eV_per_atom": -0.258, "energy_above_hull_meV_per_atom": 0, "cohesive_energy_eV_per_atom": 5.81, "band_gap_eV": 0.0, "states_at_fermi_level_per_eV_per_atom": 1.08, "unenhanced_sommerfeld_coefficient_mJ_per_K2_per_mol_of_atoms": 2.54, "density_g_per_cm3": 11.54, "volume_Å3_per_atom": 25.9, "magnetic_order": "none", "formation_energy_with_spin_orbit_eV_per_atom": -0.272, "band_gap_with_spin_orbit_eV": 0.0, "states_at_fermi_level_with_spin_orbit_per_eV_per_atom": 1.05, "dimensions_of_bonding": 3, "is_polar": true, "nearest_neighbours_Å": {"Th–Ni": 2.83}, "neighbours": {"Th1": "3 Ni at 3.01 Å and 12 Th at 3.56 to 3.91 Å", "Th2": "4 Ni (2 at 2.83, 1 at 2.87 and 1 at 3.66 Å) and 11 Th at 3.58 to 3.78 Å", "Th3": "4 Ni (2 at 2.84 and 2 at 3.51 Å, the nearest two 100° apart) and 11 Th at 3.45 to 3.91 Å", "Ni": "9 Th (6 at 2.83 to 3.01 and 3 at 3.51 to 3.66 Å)"}, "lowest_mixture_of_other_formulas": [{"formula": "Th3Ni", "space_group": "Cmcm", "share_of_atoms": 0.8, "formation_energy_eV_per_atom": -0.222, "structure_is_from": "Alexandria"}, {"formula": "ThNi", "space_group": "Pnma", "share_of_atoms": 0.2, "formation_energy_eV_per_atom": -0.391}], "energy_above_that_mixture_meV_per_atom": -3}, "measured": ["Measured at an unlisted temperature: a = 9.860 Å and c = 6.230 Å (Florio et al., Acta Crystallographica 9, 367, 1956; COD 2310195). The relaxed volume is 1.2% smaller. In the measured cell, the relaxed fractional coordinates put every atom within 0.10 Å of its measured place.", "Measurements find no magnetic order, from the magnetic susceptibility (quoted by a paper on the web site scholars.uky.edu).", "The measured superconducting critical temperature is about 2 K (quoted by a paper on the web site scholars.uky.edu).", "Measured: band gap 0 eV (D10_2, Fe3Th7 type, a metal, no gap).", "Measured: volume 26.23 Å³/atom (diffraction)."], "structure": {"cell": {"a": 9.817, "c": 6.207}, "sites": [["Th", "2b", "1/3", "2/3", 0], ["Th", "6c", 0.1272, 0.8728, 0.1639], ["Th", "6c", 0.4555, 0.5445, 0.4667], ["Ni", "6c", 0.1861, 0.8139, 0.7304]], "relaxed_in": "r²SCAN", "before_relaxation": {"source": "a measured one from the Crystallography Open Database", "space_group": "P6_3mc", "cell": {"a": 9.86, "c": 6.23}, "sites": [["Th", "2b", "1/3", "2/3", 0], ["Th", "6c", 0.126, 0.874, 0.19], ["Th", "6c", 0.456, 0.544, 0.47], ["Ni", "6c", 0.185, 0.815, 0.75]]}}, "notes_on_the_results": {"notes": ["The relaxed crystal is itself among the listed phases, one from the Materials Project, and the Materials Project or the COD lists a sample in its space group.", "No lower state came from starting with parallel or opposed spins."]}, "run_times": {"relaxation_and_ground_state": ["Our DFT code, r²SCAN single point, 2 runs (20 atoms): 42 s (96 k-points, light settings) and 1.7 min (36 k-points, spin-polarised) on 4 vCPUs (AMD EPYC).", "Our DFT code, r²SCAN single point, 10 runs (20 atoms): from 29 s (200 k-points) to 62 s (96 k-points, spin-polarised, light settings) on 16 vCPUs (AMD EPYC), summing to 5.8 min.", "Our DFT code, r²SCAN relaxation (20 atoms, 96 k-points, 5 steps): 29 s on 16 vCPUs (AMD EPYC).", "Our DFT code, r²SCAN single point with band energies (20 atoms, 112 k-points, bands at 72 k-points): 53 s on 16 vCPUs (AMD EPYC).", "Our DFT code, r²SCAN single point with density of states (20 atoms, 45 k-points, 360-point k-mesh for the density of states): 26 s on 16 vCPUs (AMD EPYC).", "Our DFT code, r²SCAN+SOC single point with density of states (20 atoms, 45 k-points, 360-point k-mesh for the density of states): 2.0 min on 16 vCPUs (AMD EPYC).", "Together these used 2.7 vCPU-hours."]}}